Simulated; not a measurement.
{"formula": "SrIrO3", "space_group": "C2/c", "property": "Mössbauer parameters", "of": {"nucleus": "193Ir"}, "method": {"name": "r²SCAN", "program": "dft", "known_error": "These runs use's own PAW data, which differ from the ground state's."}, "notes": ["Spin–orbit coupling is left out, which can move the gradients at and beside Ir. In our tests it moved some heavy elements' by next to nothing, and Bi's in Bi₂Se₃ by over half.", "The remaining notes are on the crystal's structure and ground state.", "A crystal with this formula and space group has been made, but this one began from another, predicted structure, and needn't have the same arrangement of atoms."], "values": {"sites": {"Ir": {"isomer_shift_mm_per_s": -0.8, "quadrupole_splitting_mm_per_s": 4.02, "Vzz_1e21_V_per_m2": 25.5, "asymmetry": 0.39, "Vzz_axis": "at 49° to its shortest bond (to O)"}}}, "structure": {"cell": {"a": 5.728, "b": 9.398, "c": 5.135, "beta": 102.54}, "sites": [["Sr", "4e", 0, 0.3334, 0.25], ["Ir", "4a", 0, 0, 0], ["O", "4e", 0, 0.8354, 0.25], ["O", "8f", 0.2479, 0.078, 0.3118]], "relaxed_in": "r²SCAN", "starting_structure": "a calculated one from the Alexandria database"}, "ground_state": {"method": "r²SCAN", "program": "dft", "energy_above_hull_meV_per_atom": 79, "magnetic_order": "none"}, "notes_on_the_results": {"notes": ["The parameters are for atoms at rest. Velocities are for the γ ray of 73 keV. The splitting has the sign of eQVzz, for the ground level's tabulated quadrupole moment Q of +751 mb (Stone, IAEA, INDC(NDS)-0833, 2021).", "By Löwdin's projections in the DFT code, Ir's d orbitals hold 7.11 electrons, and dxy + dx²−y² − (dxz + dyz)/2 − dz² is +0.42, with z along the axis of Vzz. These counts move charge from anions to cations, so they compare only between sites with like neighbours, and to about 0.03 electron. A positive imbalance makes Vzz more positive, but uneven p orbitals, which aren't counted, often outweigh it.", "The isomer shift is against Ir metal, from the density at the nucleus by a straight line that is fitted to the measured shifts of 7 sites. So few sites make the known error itself unsure, and five of them are complex ions, which we calculated in salts of our own choice.", "The remaining notes are on the crystal's structure and ground state.", "The crystal lies 79 meV per atom above another structure of this formula, one built by analogy with a form of CaIrO₃, in space group Cmcm."]}, "run_times": {"this_property": ["r²SCAN single point with electric field gradients (10 atoms, 3,136 k-points): 56 s on 16 vCPUs (Intel Xeon).", "r²SCAN single point with electric field gradients on a coarser k-mesh as a check (10 atoms, 1,536 k-points): 50 s on 4 vCPUs (Intel Xeon).", "r²SCAN single point (10 atoms, 672 k-points): 10 s on 16 vCPUs (AMD EPYC).", "Together these used 21 vCPU-minutes."]}}